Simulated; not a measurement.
{"formula": "PtSe", "space_group": "R-3m", "property": "electric field gradients and quadrupole couplings", "method": {"name": "r²SCAN+rVV10", "program": "dft", "known_error": "In our tests on 74 crystals, 83 quadrupole couplings of various elements lay typically 10% from the measured ones, and within 25% four times in five, though small ones can be far off."}, "notes": ["The gradients are for atoms at rest. Vzz is the tensor's principal value of largest size.", "Spin–orbit coupling is left out, which can move the gradients at and beside Pt. In our tests it moved some heavy elements' by next to nothing, and Bi's in Bi₂Se₃ by over half."], "caution": "The crystal's structure or ground state is in some doubt; see the notes after the results.", "structure": {"cell": {"a": 3.743, "c": 19.433}, "sites": [["Pt", "6c", 0, 0, 0.1256], ["Se", "6c", 0, 0, 0.4007]], "relaxed_in": "r²SCAN+rVV10", "starting_structure": "a calculated one from the Alexandria database"}, "values": {"sites": {"Pt": {"Vzz_1e21_V_per_m2": null}, "Se": {"Vzz_1e21_V_per_m2": -8.09, "asymmetry": 0.0, "Vzz_axis": "along c"}}}, "ground_state": {"method": "r²SCAN+rVV10", "program": "dft", "energy_above_hull_meV_per_atom": 65, "magnetic_order": "none"}, "notes_on_the_results": {"notes": ["In 10²¹ V/m², Vzz comes out as −0.6 (asymmetry 0.00) at Pt. That isn't given as a value, since it's what is left of large parts that cancel, on which our codes have disagreed.", "By Löwdin's projections, Se's p orbital along the axis of Vzz holds 1.48 electrons, and the two across it 1.38 each on average. These counts move charge from anions to cations, so they compare only between sites with like neighbours, and to about 0.03 electron. In our tests an imbalance of under 0.2 electron followed the gradient poorly.", "The remaining notes are on the crystal's structure and ground state.", "Another structure of this formula, one built by analogy with a form of PdSe, in space group P4_2/m, lies 40 meV per atom below the crystal."]}, "run_times": {"this_property": ["r²SCAN+rVV10 single point with electric field gradients, 2 runs (4 atoms): 10 s (5,324 k-points) and 22 s (13,500 k-points) on 16 vCPUs (AMD EPYC).", "r²SCAN+rVV10 single point (4 atoms, 2,916 k-points): 22 s on 4 vCPUs (AMD EPYC).", "Together these used 10 vCPU-minutes."]}}